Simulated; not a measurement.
{"formula": "CsMg4Mn6O15", "space_group": "Im-3m", "property": "band gap", "method": {"name": "HSE06, without phonons or spin–orbit coupling", "program": "dft", "known_error": "In our tests HSE06 and r²SCAN disagreed on which magnets are half-metals, as on Co₂MnSi and Co₂FeSi, and we have no test of one spin's gap against measurement."}, "notes": ["Those differ slightly, which adds to the error of any difference between the runs, and can by itself fail a check.", "HSE06 exaggerates a metal's splitting of the spins, and can make a half-metal of one that really has no such gap, or no moments.", "The calculation keeps the crystal's symmetry, so it could miss a gap that needs orbitals or charges to order, or atoms to pair.", "The remaining notes are on the crystal's structure and ground state.", "r²SCAN+U can choose the wrong magnetic order, or give one to a crystal that really has none."], "caution": "The crystal's structure or ground state is in some doubt; see the notes after the results.", "structure": {"cell": {"a": 8.319}, "sites": [["Cs", "2a", 0, 0, 0], ["Mg", "8c", 0.25, 0.25, 0.25], ["Mn", "12d", 0.25, 0, 0.5], ["O", "6b", 0, 0.5, 0.5], ["O", "24h", 0, 0.2707, 0.2707]], "relaxed_in": "r²SCAN+U (U = 1.7 eV on Mn)", "starting_structure": "a calculated one from the Materials Cloud three-dimensional crystals database, as copied in the data set Massive Atomic Diversity"}, "values": {"band_gap_eV": 0.0, "gap_of_one_spin_eV": 5.31, "sizes_of_the_largest_moments_within_atomic_spheres_μB": {"Mn": 3.09}}, "ground_state": {"method": "r²SCAN+U", "program": "dft", "energy_above_hull_meV_per_atom": 0, "band_gap_eV": 0.0, "magnetic_order": "ferromagnetic"}, "notes_on_the_results": {"notes": ["The bands touch, cross or nearly do, so any gap is under 0.05 eV.", "The band edges aren't followed once the gap has closed, so how far the bands overlap or have crossed is unknown.", "It is a half-metal in HSE06: the minority spin has a gap of 5.31 eV, with the Fermi level about 2.7 eV above the gap's lower edge.", "In r²SCAN+U it is a half-metal too.", "The remaining notes are on the crystal's structure and ground state.", "The crystal comes out as a metal with its U, which suits insulators: a U favours moments, and an order of charges or orbitals that would open a gap can be missed."]}, "run_times": {"this_property": ["HSE06 single point with band energies (26 atoms, 4×4×4 k-mesh, bands at 4 k-points, spin-polarised): 2.1 min on 16 vCPUs (AMD EPYC).", "PBEsol+U single point, 2 runs (26 atoms, 2×2×2 k-mesh, spin-polarised): 9 s each on 4 vCPUs (AMD EPYC).", "PBEsol+U search for the lowest filling of the orbitals (26 atoms, 2×2×2 k-mesh, spin-polarised, light settings): 6 s on 4 vCPUs (AMD EPYC).", "HSE06 single point with band energies (26 atoms, 4×4×4 k-mesh, bands at 4 k-points, spin-polarised): 4.2 min on 32 vCPUs (AMD EPYC).", "Together these used 2.8 vCPU-hours."]}}